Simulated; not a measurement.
{"formula": "CaY2Pt2", "space_group": "P4/mbm", "property": "optical response and colour of a metal", "method": {"name": "r²SCAN", "program": "dft", "known_error": "In our tests on 21 metals, its reflectance near 633 nm missed the measured one by 4 percentage points in the median, but by 19 to 28 in copper, TiN and AuAl₂, and in an earlier test by 38 in VN."}, "notes": ["The spectrum is that of independent particles, without local fields or spin–orbit coupling. The free electrons' damping isn't calculated, but taken as 0.1 eV. The transitions between bands are smeared by 0.1 eV, and their lifetimes, which would smooth peaks and dips, are left out.", "A reflectance is a flat surface's at normal incidence, and the colour is that of its mirror reflection in daylight. They and ε are means over polarisations. The film is free-standing and has that mean ε, and the sunlight is AM1.5G. The sphere is far smaller than the wavelength, and a value for a range is a mean over photon energy.", "The lowest plasmon is taken as the first energy at which ε₁ rises through zero with an ε₂ under 2, or under 5 if that zero is sharp. The strongest peak of energy loss can lie far higher. Over 8 eV ε₁ often grazes zero, so the plasmon can be many eV wide, and another zero could have counted. Its energy hasn't been tested against measurement."], "values": {"unscreened_plasma_energy_of_free_electrons_eV": 3.39, "least_unscreened_plasma_energy_over_polarisations_eV": 3.32, "polarisation_of_plasmon_and_onset": "none, as they are those of the mean ε", "lowest_plasmon_eV": 11.0, "interband_onset_eV": null, "reflectance_percent": {"450 nm": 41, "550 nm": 48, "633 nm": 58, "650 nm": 58}, "permittivity_at_633_nm": {"ε1": -6.4, "ε2": 14}, "interband_ε2": {"0.5 eV": 74, "0.75 eV": 47, "1 eV": 32, "1.25 eV": 25, "1.5 eV": 21, "2 eV": 12, "3 eV": 10, "5 eV": 7.1}, "plasmonic_quality_−ε1/ε2_at_633_nm": 0.47, "colour_CIELAB": {"L*": 76, "a*": 5, "b*": 9, "C*": 10}, "sunlight_absorbed_by_an_opaque_piece_percent": 43, "daylight_through_a_10_nm_film_percent": 39, "width_of_hyperbolic_range_eV": 0.0, "absorption_of_a_small_sphere_in_water_um2_per_um3": {"400 to 700 nm": 23, "700 to 1350 nm": 6.4}, "mean_interband_ε2_from_800_to_2500_nm": 37}, "structure": {"cell": {"a": 7.845, "c": 3.878}, "sites": [["Ca", "2a", 0, 0, 0], ["Y", "4h", 0.1558, 0.6558, 0.5], ["Pt", "4g", 0.3622, 0.8622, 0]], "relaxed_in": "r²SCAN", "starting_structure": "a calculated one from the Alexandria database"}, "ground_state": {"method": "r²SCAN", "program": "dft", "energy_above_hull_meV_per_atom": 40, "magnetic_order": "none"}, "notes_on_the_results": {"notes": ["The free electrons' plasma energy is 3.39 eV (3.3 across c and 3.5 along c). The mean ε₁ first rises through zero at 2.60 eV, but with an ε₂ of 9.2 that is too damped to count as a plasmon. The lowest zero that is sharp, or has little loss, is the plasmon at 11.00 eV.", "The mean ε₂ of the transitions between bands is already over 1 at 0.3 eV, the lowest energy that is looked at, so no onset is given. A clear window, in which it stays under 1 just above the plasmon, is looked for only where the plasmon lies under 5 eV.", "At 633 nm, by axis, ε is −3.8 + 13i across c and −12 + 15i along c. Depending on the polarisation, it reflects 53% across c and 68% along c, a contrast of 15 points.", "The absorption of a small sphere of it in water has no strong, clear peak between 0.5 and 5 eV, but rises to 68 μm² per μm³ by 5 eV. The sphere's plasmon needs ε₁ near −3.5 and a small ε₂.", "From 2.29 eV to 3.05 eV, ε₁ is negative for one polarisation and positive for another, and that is the widest of several such stretches. But to count as hyperbolic it has to be larger in size than ε₂ in both, and no such range is 0.05 eV wide. Within that stretch it comes nearest at 2.72 eV, where ε is 1.9 + 10i across c and −2.3 + 8.5i along c."]}, "run_times": {"this_property": ["r²SCAN single point with independent-particle optics (10 atoms, 252 k-points, 63-point k-mesh for the optics, 187 bands, k·p interpolation between the k-points): 94 s on 4 vCPUs (AMD EPYC)."]}}